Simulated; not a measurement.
{"formula": "C6H11N3O6", "space_group": "P-1", "property": "Bader charges", "method": {"name": "r²SCAN+rVV10, with Bader's analysis of the density", "program": "our DFT code", "known_error": "In our tests on over 100 crystals, our DFT code's and VASP's mean charges of an element differed by 0.01 e in the median, and by about 0.3 e at most, in perchlorates, where our DFT code's match a calculation with all the electrons."}, "notes": ["Sites are numbered by element in the order of the structure's list, and are given only where an element's atoms differ by 0.05 e or more.", "A Bader charge is not an oxidation state: in a salt it's usually smaller, and in an alloy it also counts how the atoms share the space.", "Our own script averages the atoms' charges, and gives any maximum of the density on a bond between two like atoms of a non-metal or metalloid to those atoms.", "The remaining notes are on the crystal's structure and ground state.", "In a crystal of molecules, the gap in r²SCAN+rVV10 was typically 35 to 45% narrower than by G₀W₀ in our tests."], "values": {"mean_charges_e": {"C": 0.72, "H": 0.27, "O": -0.91, "N": -0.58}, "charges_of_unlike_sites_e": {"C1": 1.05, "C2": 0.41, "C3": 0.32, "C4": 1.79, "C5": 0.29, "C6": 0.44, "H1": 0.1, "H2": 0.2, "H3": 0.65, "H4": 0.11, "H5": 0.09, "H6": 0.1, "H7": 0.64, "H8": 0.06, "H9": 0.21, "H10": 0.11, "H11": 0.67, "O1": -0.63, "O2": -1.24, "O3": -0.56, "O4": -1.26, "O5": -0.56, "O6": -1.23, "N1": -1.3, "N2": -1.32, "N3": 0.87}, "mean_basin_volumes_Å3": {"C": 8.5, "H": 4.4, "O": 16.4, "N": 8.9}}, "structure": {"cell": {"a": 6.278, "b": 6.444, "c": 11.44, "alpha": 88.44, "beta": 79.07, "gamma": 82.27}, "sites": [["C", "2i", 0.0608, 0.2193, 0.2523], ["C", "2i", 0.1314, 0.6764, 0.8864], ["C", "2i", 0.224, 0.6657, 0.5664], ["C", "2i", 0.2347, 0.1284, 0.3158], ["C", "2i", 0.2484, 0.1544, 0.0385], ["C", "2i", 0.2605, 0.6276, 0.7779], ["H", "2i", 0.1524, 0.5403, 0.5328], ["H", "2i", 0.1669, 0.6537, 0.975], ["H", "2i", 0.175, 0.1921, 0.6972], ["H", "2i", 0.1845, 0.8091, 0.5187], ["H", "2i", 0.1926, 0.1896, 0.9549], ["H", "2i", 0.2905, -0.0135, 0.0485], ["H", "2i", 0.2996, 0.1419, 0.565], ["H", "2i", 0.4003, 0.625, 0.5559], ["H", "2i", 0.426, 0.5501, 0.7549], ["H", "2i", 0.3876, 0.2358, 0.0426], ["H", "2i", 0.4825, 0.0424, 0.7022], ["O", "2i", 0.0359, 0.7788, 0.1872], ["O", "2i", 0.2096, 0.1452, 0.4241], ["O", "2i", 0.2249, 0.6089, 0.3088], ["O", "2i", 0.3211, 0.1674, 0.6451], ["O", "2i", 0.3515, 0.6023, 0.1182], ["O", "2i", 0.4068, 0.0323, 0.247], ["N", "2i", 0.0664, 0.2299, 0.1338], ["N", "2i", 0.1397, 0.6929, 0.6937], ["N", "2i", 0.2062, 0.6618, 0.2054]], "relaxed_in": "r²SCAN+rVV10", "starting_structure": "a measured one from the Crystallography Open Database"}, "ground_state": {"method": "r²SCAN+rVV10", "program": "our DFT code", "energy_above_hull_meV_per_atom": 327, "magnetic_order": "none"}, "notes_on_the_results": {"notes": ["The remaining notes are on the crystal's structure and ground state.", "Its volume ends 7% smaller than in the measured structure from which it began. The calculation leaves out thermal and zero-point expansion."]}, "run_times": {"this_property": ["Our DFT code, r²SCAN+rVV10 single point with Bader charges (52 atoms, 96 k-points): 24 s on 16 vCPUs (AMD EPYC)."]}}